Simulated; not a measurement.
{"formula": "VNi6Zn3", "space_group": "P2_1/m", "property": "relaxed structure and formation energy", "method": {"name": "r²SCAN", "program": "dft", "known_error": "On alloys and other crystals with few anions or none in our tests, it missed measured formation enthalpies by 0.05 eV per atom and volumes by 1.5% on average. Its competing phases and elements may have used any of our builds. Put on one zero, their energies agreed within 0.13 meV per atom in nine of ten, but about one magnetic run in fifty ended in another state."}, "notes": ["A learned potential took the relaxation's first steps, and DFT finished it. No distortion of lower symmetry was looked for, except any that an order of spins or orbitals brings, so the crystal may be unstable against one.", "The hull is built from a list of measured and predicted phases of these elements, in the same method. Most of those were relaxed by a learned potential and then loosely by DFT, which in a few left the potential's cell as it was.", "In our tests the cohesive energies of 22 transition metals missed by 0.4 eV per atom on average, and a compound carries its elements' errors in proportion.", "The states at the Fermi level are averaged over about 0.1 eV.", "A label such as Ni1 counts that element's sites, in the structure's order.", "The formation energy is relative to bcc V, ferromagnetic fcc Ni and hcp Zn.", "Our list of phases has no other structure of this formula, so none was compared."], "structure": {"cell": {"a": 7.707, "b": 3.645, "c": 8.095, "beta": 93.52}, "sites": [["V", "2e", 0.0579, 0.25, 0.3811], ["Ni", "2e", 0.1423, 0.25, 0.6958], ["Ni", "2e", 0.3511, 0.25, 0.302], ["Ni", "2e", 0.5509, 0.25, 0.8981], ["Ni", "2e", 0.7596, 0.25, 0.5003], ["Ni", "2e", 0.8504, 0.25, 0.7924], ["Ni", "2e", 0.9507, 0.25, 0.0981], ["Zn", "2e", 0.2473, 0.25, 0.0074], ["Zn", "2e", 0.4492, 0.25, 0.6008], ["Zn", "2e", 0.6526, 0.25, 0.1968]], "relaxed_in": "r²SCAN", "before_relaxation": {"source": "a calculated one from the Alexandria database", "space_group": "P2_1/m", "cell": {"a": 7.812, "b": 3.694, "c": 8.203, "beta": 93.47}, "sites": [["V", "2e", 0.0578, 0.25, 0.3819], ["Ni", "2e", 0.1417, 0.25, 0.6951], ["Ni", "2e", 0.3499, 0.25, 0.3021], ["Ni", "2e", 0.5515, 0.25, 0.898], ["Ni", "2e", 0.7608, 0.25, 0.5006], ["Ni", "2e", 0.851, 0.25, 0.7918], ["Ni", "2e", 0.9504, 0.25, 0.0982], ["Zn", "2e", 0.2472, 0.25, 0.0075], ["Zn", "2e", 0.4493, 0.25, 0.6006], ["Zn", "2e", 0.6524, 0.25, 0.1973]]}}, "values": {"formation_energy_eV_per_atom": -0.205, "energy_above_hull_meV_per_atom": 37, "cohesive_energy_eV_per_atom": 3.9, "band_gap_eV": 0.0, "states_at_fermi_level_per_eV_per_atom": 0.56, "unenhanced_sommerfeld_coefficient_mJ_per_K2_per_mol_of_atoms": 1.33, "density_g_per_cm3": 8.77, "volume_Å3_per_atom": 11.35, "magnetic_order": "none", "dimensions_of_bonding": 3, "is_polar": false, "nearest_neighbours_Å": {"V–Ni": 2.39, "Ni–Ni": 2.42, "Ni–Zn": 2.44}, "neighbours": {"V": "10 Ni at 2.39 to 2.59 Å and 2 V at 2.84 Å [cuboctahedron]", "Ni1 and Ni4": "5 Ni at 2.42 to 2.60 Å, 3 V at 2.44 to 2.59 Å and 4 Zn at 2.53 to 2.60 Å [cuboctahedron]", "Ni2": "1 V at 2.39 Å, 5 Zn at 2.47 to 2.52 Å and 6 Ni (2 at 2.48, 2 at 2.58 and 2 at 2.60 Å) [cuboctahedron]", "Ni3": "7 Zn at 2.48 to 2.55 Å and 5 Ni (1 at 2.51, 2 at 2.58 and 2 at 2.61 Å) [cuboctahedron]", "Ni5": "8 Ni at 2.42 to 2.55 Å, 2 V at 2.43 Å and 2 Zn at 2.58 Å [cuboctahedron]", "Ni6": "1 V at 2.39 Å, 4 Zn (1 at 2.44, 1 at 2.48 and 2 at 2.49 Å) and 7 Ni at 2.51 to 2.60 Å [cuboctahedron]", "Zn1": "10 Ni at 2.44 to 2.60 Å and 2 Zn at 2.61 Å [cuboctahedron]", "Zn2 and Zn3": "8 Ni at 2.48 to 2.57 Å and 4 Zn at 2.60 to 2.61 Å [cuboctahedron]"}, "shortest_distances_of_other_pairs_Å": {"V–Zn": 3.38}, "lowest_mixture_of_other_formulas": [{"formula": "NiZn", "space_group": "P4/mmm", "share_of_atoms": 0.6, "formation_energy_eV_per_atom": -0.254, "structure_is_from": "the Materials Project"}, {"formula": "VNi3", "space_group": "I4/mmm", "share_of_atoms": 0.4, "formation_energy_eV_per_atom": -0.223, "structure_is_from": "the Materials Project"}], "energy_above_that_mixture_meV_per_atom": 37}, "notes_on_the_results": {"notes": ["No lower state came from starting with parallel or opposed spins."]}, "run_times": {"relaxation_and_ground_state": ["The learned potential PET-OMat, first guess at the structure, which DFT may not use (20 atoms): 10 s on 4 vCPUs (AMD EPYC).", "r²SCAN single point (20 atoms, 48 k-points, spin-polarised): 81 s on 4 vCPUs (Intel Xeon).", "r²SCAN single point, 14 runs: from 6 s (20 atoms, 210 k-points, light settings) to 2.1 min (40 atoms, 108 k-points, spin-polarised, light settings) on 16 vCPUs, summing to 11 min.", "r²SCAN relaxation (20 atoms, 160 k-points, 5 steps): 28 s on 16 vCPUs (Intel Xeon).", "r²SCAN single point with band energies (20 atoms, 210 k-points, bands at 274 k-points): 65 s on 16 vCPUs (Intel Xeon).", "Together these used 3.6 vCPU-hours."]}}